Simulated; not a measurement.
{"formula": "Re2C", "space_group": "P6_3/mmc", "property": "formation and cohesive energy", "units": {"formation energy": "eV per atom", "cohesive energy": "eV per atom"}, "notes": ["These energies are for 0 K, without zero-point motion, and without spin–orbit coupling unless their method names it.", "The starting structure is a calculated one from the Materials Project, with 6 atoms in the primitive cell.", "A method without structure_from relaxed the crystal itself. Its time sums all of its runs on this crystal, with any search of magnetic orders. A method with structure_from starts from that ground state, whose runs its time leaves out, and so does one with relaxed_again_from, which then relaxes the crystal by its own method. Runs on elements and free atoms, which many crystals share, are mostly left out too. Machines differ, so like runs' times can differ severalfold. K-points are counted before symmetry."], "calculated": {"the local density approximation": [{"method": "LDA", "program": "our DFT code", "notes": ["Its PAW files were made for PBE, and in tests two programs' LDA formation energies typically differed by 0.01 eV per atom, and by 0.02 in oxides."], "values": {"formation energy": -0.121}, "vCPU_hours": 0.043, "longest_run": "Our DFT code, LDA relaxation (6 atoms, 676 k-points, 6 steps): 8 s on 4 vCPUs (AMD EPYC)"}], "GGAs": [{"method": "BLYP", "program": "our DFT code", "values": {"formation energy": 0.047}, "vCPU_hours": 0.048, "longest_run": "Our DFT code, BLYP relaxation (6 atoms, 676 k-points, 6 steps): 8 s on 4 vCPUs (AMD EPYC)"}, {"method": "PBE", "program": "our DFT code", "values": {"formation energy": -0.05}, "vCPU_hours": 0.047, "longest_run": "Our DFT code, PBE single point with band energies (6 atoms, 784 k-points, bands at 248 k-points): 9 s on 4 vCPUs (AMD EPYC)"}, {"method": "PBEsol", "program": "our DFT code", "values": {"formation energy": -0.115}, "vCPU_hours": 0.041, "longest_run": "Our DFT code, PBEsol relaxation (6 atoms, 1,445 k-points, 4 steps): 6 s on 4 vCPUs (AMD EPYC)"}, {"method": "revPBE", "program": "our DFT code", "values": {"formation energy": -0.03}, "vCPU_hours": 0.047, "longest_run": "Our DFT code, revPBE relaxation (6 atoms, 676 k-points, 6 steps): 7 s on 4 vCPUs (AMD EPYC)"}, {"method": "RPBE", "program": "our DFT code", "values": {"formation energy": -0.023}, "vCPU_hours": 0.048, "longest_run": "Our DFT code, RPBE single point with band energies (6 atoms, 784 k-points, bands at 248 k-points): 9 s on 4 vCPUs (AMD EPYC)"}], "GGAs with dispersion forces": [{"method": "BEEF-vdW", "program": "VASP 6.6.1", "values": {"formation energy": -0.034}}, {"method": "optB86b-vdW", "program": "VASP 6.6.1", "values": {"formation energy": -0.095}}, {"method": "optB88-vdW", "program": "VASP 6.6.1", "values": {"formation energy": -0.057}}, {"method": "PBE+D3", "program": "our DFT code", "values": {"formation energy": -0.079}, "vCPU_hours": 0.043, "longest_run": "Our DFT code, PBE+D3 single point with band energies (6 atoms, 784 k-points, bands at 248 k-points): 7 s on 4 vCPUs (AMD EPYC)"}, {"method": "rev-vdW-DF2", "program": "VASP 6.6.1", "values": {"formation energy": -0.09}}, {"method": "revPBE+D3", "program": "our DFT code", "values": {"formation energy": -0.097}, "vCPU_hours": 0.054, "longest_run": "Our DFT code, revPBE+D3 relaxation (6 atoms, 676 k-points, 6 steps): 8 s on 4 vCPUs (AMD EPYC)"}, {"method": "rVV10", "program": "VASP 6.6.1", "values": {"formation energy": 0.017}}, {"method": "vdW-DF-cx", "program": "VASP 6.6.1", "values": {"formation energy": -0.12}}, {"method": "vdW-DF2", "program": "VASP 6.6.1", "values": {"formation energy": 0.09}}, {"method": "vdW-DF3-opt2", "program": "VASP 6.6.1", "values": {"formation energy": -0.095}}], "meta-GGAs": [{"method": "MS2", "program": "VASP 6.6.1", "values": {"formation energy": 0.0}}, {"method": "revTPSS", "program": "VASP 6.6.1", "notes": ["In our tests this functional took one or more elements, which it isn't run on, to energies that seem too low by over 0.1 eV per atom. A compound could do the same."], "values": {"formation energy": -0.104}}, {"method": "r²SCAN", "program": "our DFT code", "values": {"formation energy": -0.085, "cohesive energy": 7.65}, "vCPU_hours": 0.078, "longest_run": "Our DFT code, r²SCAN single point with band energies (6 atoms, 784 k-points, bands at 248 k-points): 14 s on 4 vCPUs (Intel Xeon Platinum 8488C)"}, {"method": "r²SCAN", "program": "VASP 6.6.1", "values": {"formation energy": -0.085, "cohesive energy": 7.55}, "notes_on_the_results": {"notes": ["With this program's PAW files, the cohesive energies of rhenium and some actinides lie 0.1 eV per atom or more from another program's."]}}, {"method": "r²SCAN+D3", "program": "our DFT code", "values": {"formation energy": -0.096}, "vCPU_hours": 0.053, "longest_run": "Our DFT code, r²SCAN+D3 single point with band energies (6 atoms, 784 k-points, bands at 248 k-points): 9 s on 4 vCPUs (AMD EPYC)"}, {"method": "r²SCAN+D4", "program": "our DFT code", "values": {"formation energy": -0.095}, "vCPU_hours": 0.062, "longest_run": "Our DFT code, r²SCAN+D4 relaxation (6 atoms, 676 k-points, 6 steps): 11 s on 4 vCPUs (AMD EPYC)"}, {"method": "r²SCAN+rVV10", "program": "our DFT code", "values": {"formation energy": -0.104, "cohesive energy": 8.01}, "vCPU_hours": 0.079, "longest_run": "Our DFT code, r²SCAN+rVV10 single point with band energies (6 atoms, 784 k-points, bands at 248 k-points): 10 s on 4 vCPUs (AMD EPYC)"}, {"method": "r²SCAN+rVV10, corrected for spin–orbit coupling", "program": "our DFT code", "structure_from": "r²SCAN+rVV10", "spin_orbit_shift_from": {"formation energy": "r²SCAN+rVV10+SOC in our DFT code"}, "values": {"formation energy": -0.071}, "vCPU_hours": 0.031, "longest_run": "Our DFT code, r²SCAN+rVV10+SOC single point with density of states (6 atoms, 300 k-points, 2,400-point k-mesh for the density of states): 7 s on 16 vCPUs (AMD EPYC)"}, {"method": "r²SCAN, corrected for spin–orbit coupling", "program": "our DFT code", "structure_from": "r²SCAN", "spin_orbit_shift_from": {"formation energy": "r²SCAN+SOC in our DFT code"}, "values": {"formation energy": -0.052}, "vCPU_hours": 0.027, "longest_run": "Our DFT code, r²SCAN+SOC single point with density of states (6 atoms, 300 k-points, 2,400-point k-mesh for the density of states): 6 s on 16 vCPUs (AMD EPYC)"}], "hybrid functionals": [{"method": "B3LYP", "program": "our DFT code", "values": {"formation energy": -0.032}, "vCPU_hours": 1.4, "longest_run": "Our DFT code, B3LYP relaxation (6 atoms, 243 k-points, 6 steps): 3.0 min on 16 vCPUs (AMD EPYC)"}, {"method": "HSE06", "program": "our DFT code", "values": {"formation energy": -0.133}, "vCPU_hours": 1.2, "longest_run": "Our DFT code, HSE06 single point (6 atoms, 243 k-points, spin-polarised): 1.9 min on 16 vCPUs (Intel Xeon)"}, {"method": "HSE06+D3", "program": "our DFT code", "values": {"formation energy": -0.154}, "vCPU_hours": 0.89, "longest_run": "Our DFT code, HSE06+D3 single point (6 atoms, 243 k-points, spin-polarised): 68 s on 16 vCPUs (Intel Xeon)"}, {"method": "HSEsol", "program": "our DFT code", "values": {"formation energy": -0.17}, "vCPU_hours": 1.5, "longest_run": "Our DFT code, HSEsol relaxation (6 atoms, 243 k-points, 6 steps): 2.1 min on 16 vCPUs (Intel Xeon)"}, {"method": "PBE0", "program": "our DFT code", "values": {"formation energy": -0.144}, "vCPU_hours": 0.86, "longest_run": "Our DFT code, PBE0 relaxation (6 atoms, 243 k-points, 5 steps): 60 s on 16 vCPUs (AMD EPYC)"}, {"method": "r²SCAN0", "program": "our DFT code", "values": {"formation energy": -0.156}, "vCPU_hours": 1.3, "longest_run": "Our DFT code, r²SCAN0 relaxation (6 atoms, 243 k-points, 5 steps): 80 s on 16 vCPUs (AMD EPYC)"}, {"method": "r²SCANh", "program": "our DFT code", "values": {"formation energy": -0.113}, "vCPU_hours": 1.1, "longest_run": "Our DFT code, r²SCANh relaxation (6 atoms, 243 k-points, 5 steps): 69 s on 16 vCPUs (AMD EPYC)"}, {"method": "HSE06, corrected for spin–orbit coupling", "program": "our DFT code", "structure_from": "HSE06", "spin_orbit_shift_from": {"formation energy": "r²SCAN+SOC in our DFT code"}, "values": {"formation energy": -0.1}, "vCPU_hours": 0.036, "longest_run": "Our DFT code, r²SCAN+SOC single point with density of states (6 atoms, 300 k-points, 2,400-point k-mesh for the density of states): 8 s on 16 vCPUs (AMD EPYC)"}]}, "without_a_value": [{"methods": ["AM05 in VASP"], "why": "Our set-up doesn't run it."}, {"methods": ["LAK in VASP"], "why": "Our set-up doesn't run it."}, {"methods": ["SCAN in VASP"], "why": "Our set-up doesn't run it."}, {"methods": ["OFR2 in VASP"], "why": "Our set-up doesn't run it."}]}